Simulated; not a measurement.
{"formula": "SrCaMg2Sn2", "space_group": "P3m1", "property": "orbital make-up of the electronic states", "method": {"name": "r²SCAN, with Löwdin's projections of the states", "program": "our DFT code", "known_error": "In our tests on 61 crystals, our DFT code and VASP agreed within 0.05 eV on a centre and 1 point on a share nine times in ten, but another choice of orbitals often changes a share by 10 to 60% of itself, and typically moves a centre by 0.1 eV, or by 0.3 for an early metal's d and 0.7 for a metal's p."}, "notes": ["Our DFT code projects the states on free atoms' orbitals, made orthogonal by Löwdin's method, and our own script averages over energy, so counts and shares are approximate.", "A shell's centre is the mean energy of the middle 80% of its filled states, over all its element's atoms, and its marks are the means around their 10% and 90% points. Its count includes its share of the bonds, so a formally empty shell has one too.", "Energies are from the Fermi level, and states are counted down to −17 eV. A shell may have gaps between its marks, so its centre is a mean and needn't be a level. Weight in a distant band can pull a mark far out, and the centre too.", "Densities of states are of both spins, and are converged to about 5%, except beside narrow peaks and in dips. Those at the Fermi level are averaged over about 0.1 eV, so beside a steep edge they take in its tail.", "The rest of the states lies in shells that aren't named, such as most elements' outer s, or in no orbital, as between the atoms. Most metals' empty p shells aren't projected on, so their neighbours' counts and shares take in part of that weight.", "The empty d shells of Sr and Ca are projected on for the shares, and not for the counts.", "The d shells of Sr and Ca are wide enough to take in part of the neighbours' states, so their weight at the Fermi level can be too high.", "These states are calculated without spin–orbit coupling, which would split Sn 5p."], "structure": {"cell": {"a": 4.947, "c": 8.018}, "sites": [["Sr", "1a", 0, 0, 0], ["Ca", "1a", 0, 0, 0.4978], ["Mg", "1b", "1/3", "2/3", 0.3001], ["Mg", "1c", "2/3", "1/3", 0.7656], ["Sn", "1b", "1/3", "2/3", 0.7003], ["Sn", "1c", "2/3", "1/3", 0.2206]], "relaxed_in": "r²SCAN", "starting_structure": "a calculated one from the Open Quantum Materials Database"}, "values": {"filled_shells": {"Sn 5s": {"electrons_per_atom": 1.7, "centre_eV": -7.53, "lower_mark_eV": -8.1, "upper_mark_eV": -5.2}, "Sn 5p": {"electrons_per_atom": 4.4, "centre_eV": -2.03, "lower_mark_eV": -3.8, "upper_mark_eV": -0.9}}, "states_at_the_fermi_level_per_eV_per_atom": 0.076, "mean_states_per_eV_per_atom_in_ranges_from_the_fermi_level": {"−1.5 to 0 eV": 0.41, "−0.3 to 0 eV": 0.06, "0 to 0.3 eV": 0.088, "0 to 1.5 eV": 0.38}, "shares_at_the_fermi_level_percent": {"Sn 5p": 32, "Sr 4d": 26, "Ca 3d": 20, "Sn 5s": 1, "the rest": 21}, "states_at_the_fermi_level_per_eV_per_atom_of_its_element": {"Sr 4d": 0.12, "Ca 3d": 0.091, "Sn 5s": 0.003, "Sn 5p": 0.073}}, "ground_state": {"method": "r²SCAN", "program": "our DFT code", "energy_above_hull_meV_per_atom": 50, "magnetic_order": "none"}, "notes_on_the_results": {"notes": ["Within 1.5 eV of the Fermi level the density of states, per eV and atom and averaged over about 0.1 eV, is highest (0.96) at −1.45 eV. It stays above half of that from −2.28 to −0.88 eV, which reaches beyond those 1.5 eV. Within 1.5 eV of the Fermi level it is lowest (0.055) at −0.10 eV."]}, "run_times": {"this_property": ["Our DFT code, r²SCAN single point with density of states, 2 runs (6 atoms, 320 k-points, 1,800-point k-mesh for the density of states): 16 to 19 s each on 16 vCPUs (AMD EPYC).", "Of these, the runs added for the analysis of the shells (methods run: r²SCAN) used 5.1 vCPU-minutes.", "Of these, the runs added for the analysis of the Fermi level (methods run: r²SCAN) used 4.3 vCPU-minutes.", "A calculation may also rest on runs that weren't added for it."]}}